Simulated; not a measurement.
{"formula": "SrFe2AsP", "space_group": "I4mm", "property": "relaxed structure and formation energy", "method": {"name": "r²SCAN", "program": "dft", "known_error": "On magnetic metals in our tests, it missed measured formation enthalpies by 0.08 eV per atom and volumes by 2% on average. Its competing phases and elements may have used any of our builds. Put on one zero, their energies agreed within 0.13 meV per atom in nine of ten, but about one magnetic run in fifty ended in another state."}, "notes": ["A learned potential took the relaxation's first steps, and DFT finished it. No distortion of lower symmetry was looked for, except any that an order of spins or orbitals brings, so the crystal may be unstable against one.", "The hull is built from a list of measured and predicted phases of these elements, in the same method. Most of those were relaxed by a learned potential and then loosely by DFT, which in a few left the potential's cell as it was.", "In our tests the cohesive energies of 22 transition metals missed by 0.4 eV per atom on average, and a compound carries its elements' errors in proportion.", "The states at the Fermi level are averaged over about 0.1 eV.", "Our list of phases has no other structure of this formula, so none was compared.", "r²SCAN puts the magnetic metals Cr, Fe and Co too low in energy beside many of their compounds, so one that has been made can seem unstable, most of all where that element is among its competing phases. In our tests, the formation energies of CoSb, Co₂P, Zr₂Co, HfCo₂, FeGe, FeSi and Cr₃Si lay about 0.1 to 0.2 eV per atom above measured ones, but those of Pt's alloys with Cr or Fe (CrPt₃, FePt, FePt₃ and Fe₃Pt) lay about as far below.", "In square sheets of Fe in tetrahedra, r²SCAN gives moments that are too large, and often a gap. Real crystals with such sheets are mostly metals, with smaller moments or, as in FeSe and LiFeAs, no magnetic order.", "r²SCAN can give a metal moments that are too large, or that the real one lacks, and can choose the wrong order."], "caution": "Some of these results are doubtful; see the notes after them.", "values": {"formation_energy_eV_per_atom": -0.711, "energy_above_hull_meV_per_atom": 5, "cohesive_energy_eV_per_atom": 4.19, "band_gap_eV": 0.0, "states_at_fermi_level_per_eV_per_atom": 0.1, "unenhanced_sommerfeld_coefficient_mJ_per_K2_per_mol_of_atoms": 0.24, "density_g_per_cm3": 5.37, "volume_Å3_per_atom": 18.87, "magnetic_order": "antiferromagnetic", "kind_of_order_is_decided_in_this_method": true, "net_moment_μB_per_formula_unit": 0.0, "dimensions_of_bonding": 3, "is_polar": true, "nearest_neighbours_Å": {"Fe–P": 2.31, "Fe–As": 2.42, "Sr–P": 3.27}, "neighbours": {"Sr": "4 P at 3.27 Å and 4 As at 3.28 Å [SrP₄As₄ cube]", "Fe": "2 P at 2.31 Å, 2 As at 2.42 Å and 4 Fe at 2.77 Å [FeP₂As₂ tetrahedron, angles 108 to 116°]", "As": "4 Fe at 2.42 Å and 4 Sr at 3.28 Å", "P": "4 Fe at 2.31 Å and 4 Sr at 3.27 Å"}, "shortest_distances_of_other_pairs_Å": {"Sr–Fe": 3.56, "Sr–Sr": 3.91}, "lowest_mixture_of_other_formulas": [{"formula": "SrFe2As2", "space_group": "I4/mmm", "share_of_atoms": 0.5, "formation_energy_eV_per_atom": -0.642, "structure_is_from": "the Materials Project"}, {"formula": "SrFe2P2", "space_group": "I4/mmm", "share_of_atoms": 0.5, "formation_energy_eV_per_atom": -0.789, "structure_is_from": "the Materials Project"}], "energy_above_that_mixture_meV_per_atom": 5}, "structure": {"cell": {"a": 3.911, "c": 12.34}, "sites": [["Sr", "2a", 0, 0, 0], ["Fe", "4b", 0, 0.5, 0.2411], ["As", "2a", 0, 0, 0.3568], ["P", "2a", 0, 0, 0.6414]], "relaxed_in": "r²SCAN", "before_relaxation": {"source": "a calculated one from the Materials Project", "space_group": "I4mm", "cell": {"a": 3.881, "c": 11.62}, "sites": [["Sr", "2a", 0, 0, 0], ["Fe", "4b", 0, 0.5, 0.2398], ["As", "2a", 0, 0, 0.35], ["P", "2a", 0, 0, 0.6515]]}}, "notes_on_the_results": {"notes": ["Through its 4 As and 4 P, Sr shares faces with 4 Sr, edges with 4 Sr and 8 Fe, and corners with 16 Fe. Through its 2 As and 2 P, Fe shares edges with 4 Sr and 4 Fe, and corners with 8 Sr and 4 Fe (Fe–P/As–Fe 108 to 116°).", "The formation energy is relative to fcc Sr (ferromagnetic in r²SCAN, unlike the real metal; the moments lower that metal by about 8 meV per Sr atom), ferromagnetic bcc Fe, black As (not its usual form) and black P (measured enthalpies usually start from red P or else from white P, which lies higher).", "In its magnetic order, a distortion strains the crystal by up to 1.9%, which is averaged out in the structure that is given.", "It has no gap, as the valence and conduction bands overlap, by at least 0.46 eV."]}, "run_times": {"relaxation_and_ground_state": ["r²SCAN single point, 10 runs: from 8 s (5 atoms, 512 k-points, light settings) to 32 s (10 atoms, 256 k-points, spin-polarised, light settings) on 4 vCPUs (AMD EPYC), summing to 3.1 min.", "r²SCAN single point, 6 runs (spin-polarised): from 16 s (10 atoms, 480 k-points) to 34 s (20 atoms, 243 k-points) on 16 vCPUs (AMD EPYC), summing to 2.1 min.", "r²SCAN relaxation, 4 runs (5 atoms): from 14 s (400 k-points, 7 steps) to 33 s (512 k-points, spin-polarised, 8 steps) on 4 vCPUs (AMD EPYC), summing to 95 s.", "r²SCAN relaxation, 4 runs (spin-polarised): from 12 s (5 atoms, 972 k-points, 5 steps) to 36 s (20 atoms, 100 k-points, 6 steps) on 16 vCPUs (AMD EPYC), summing to 84 s.", "r²SCAN single point with band energies, 3 runs (10 atoms, 504 k-points, spin-polarised): from 17 s (bands at 12 k-points) to 62 s (bands at 621 k-points) on 16 vCPUs (AMD EPYC), summing to 1.9 min.", "Together these used 1.8 vCPU-hours."]}}